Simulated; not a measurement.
{"formula": "C12H16FeN6O2S2", "space_group": "P-1", "property": "refractive index and optical absorption", "method": {"name": "r²SCAN+rVV10 by independent particles, moved to HSE06's gap, without excitons, local fields, phonons or spin–orbit coupling", "program": "dft"}, "notes": ["The onsets rest on HSE06's gap, which is too narrow in such crystals, and leave out excitons, which lower a real edge and so take back much of that error, or reverse it. In our two tests, that gap lay 0.3 and 0.4 eV above the measured edge of absorption.", "Coordinates of k are in the reciprocal axes of the conventional cell."], "caution": "Some of these results are doubtful; see the notes after them.", "values": {"refractive_index_at_long_wavelengths": 1.9, "electronic_permittivity": 3.61, "refractive_index_at_589_nm": 2.02, "refractive_index_at_589_nm_by_polarisation": {"at 38° from a": 1.76, "at 32° from c": 2.06, "at 32° from b": 2.22}, "birefringence_at_long_wavelengths": 0.29, "birefringence_at_589_nm": 0.461, "abbe_number": null, "onset_of_direct_absorption_at_1_per_μm_eV": 2.59, "onset_above_band_gap_eV": 0.14, "onset_of_direct_absorption_at_10_per_μm_eV": 2.89, "direct_absorption_at_589_nm_per_μm": 0, "efficiency_of_an_ideal_solar_cell_0.5_μm_thick_by_direct_absorption_percent": 10.8}, "structure": {"cell": {"a": 6.74, "b": 7.611, "c": 9.047, "alpha": 108.07, "beta": 113.39, "gamma": 98.07}, "sites": [["Fe", "1a", 0, 0, 0], ["C", "2i", 0.0987, 0.294, 0.8804], ["C", "2i", 0.1258, 0.8177, 0.7097], ["C", "2i", 0.1893, 0.4789, 0.8988], ["C", "2i", 0.303, 0.3918, 0.1784], ["C", "2i", 0.4007, 0.5755, 0.1957], ["C", "2i", 0.4272, 0.2712, 0.6299], ["O", "2i", 0.2873, 0.9782, 0.1655], ["N", "2i", 0.0584, 0.8771, 0.8107], ["N", "2i", 0.1504, 0.2512, 0.0222], ["N", "2i", 0.3374, 0.6201, 0.0548], ["H", "2i", -0.0206, 0.1804, 0.7535], ["H", "2i", 0.1396, 0.5134, 0.7841], ["H", "2i", 0.2977, 0.1843, 0.6436], ["H", "2i", 0.3247, 0.8611, 0.1113], ["H", "2i", 0.3442, 0.358, 0.2927], ["H", "2i", 0.3452, 0.3348, 0.5382], ["H", "2i", 0.4307, 0.0844, 0.2343], ["H", "2i", 0.5059, 0.1722, 0.5736], ["S", "2i", 0.218, 0.7336, 0.5691]], "relaxed_in": "r²SCAN+rVV10", "starting_structure": "a measured one from the Crystallography Open Database"}, "ground_state": {"method": "r²SCAN+rVV10", "program": "dft", "energy_above_hull_meV_per_atom": 209, "magnetic_order": "none", "kind_of_order_is_decided_in_this_method": false}, "notes_on_the_results": {"notes": ["The shift to HSE06's gap, of 1.28 eV, is probably set by d or f levels. It would then be false for the other transitions, and this spectrum far from the real one.", "Every transition is moved up by 1.28 eV, which makes the least direct gap 2.47 eV, as in HSE06. The band gap in HSE06 is 2.45 eV, and without phonons nothing is absorbed between the two.", "The transition across r²SCAN+rVV10's least direct gap, at the zone-boundary point k = (0.5, −0.5, 0), is forbidden or nearly so: its Kane energy 2|p|²/m is under 0.01 eV. No transition at that point up to 3.0 eV higher has a mean Kane energy of 1 eV.", "Some polarisation reaches 1 per μm at 2.57 eV, and at 2.87 eV all of them do, a spread of 0.30 eV. The first polarisation lies at 37° from a and the last at 46° from c, 89° apart.", "Up to 9 eV, the mean ε₂, smoothed by 0.1 eV, has 5 peaks, of which the lowest in energy and the most prominent are 2.4 at 3.0 eV, 6.5 at 5.7 eV, 5.8 at 7.4 eV and 2.3 at 8.4 eV.", "The mean index rises by 0.2311 from 656 to 486 nm, for an Abbe number of 4.4, which doesn't count, since the crystal absorbs at or near those wavelengths.", "Sunlight (AM1.5G) offers 6.9 mA/cm² above the band gap of 2.45 eV, of which a film 500 nm thick on a mirror, with no reflection at its front, absorbs 5.5. With only the radiative loss of a perfect absorber with that gap, a film's efficiency would be 10.8%. That is as uncertain as the absorption near the edge.", "The shift exceeds the gap that it corrects, so the strength of the absorption near the edge is uncertain.", "If this gap lies between the filled and the empty d levels of Fe, HSE06 may overstate it, since in pyrite it sets such levels over 1 eV farther apart than GW does (Zhang and Jiang, 2021, Front. Chem. 9, 747972). The onsets would then be too high, and the index too low.", "The remaining notes are on the crystal's structure and ground state.", "Its volume ends 12% smaller and its cell's b ends 6% shorter than in the measured structure from which it began. The calculation leaves out thermal and zero-point expansion.", "An atom of Fe has a shortest bond of 1.90 Å, against 2.11 in the starting structure. So it may have ended in a lower spin state than the real crystal's, and then the structure, moments and gap aren't the real one's.", "With one of its ions in another spin state, the crystal lies about as low, and the real one may be in that state.", "In our tests on crystals of molecules, so narrow a gap in r²SCAN+rVV10 was typically 40 to 50% narrower than HSE06's."], "on_the_method": {"known_error": "In our test on pyrite, in which so large a shift was set by d levels, this method put the edge of absorption over 1 eV too high."}}, "run_times": {"this_property": ["HSE06 single point with band energies (39 atoms, 45 k-points, bands at 7 k-points): 28 s on 32 vCPUs (AMD EPYC).", "r²SCAN+rVV10 single point with independent-particle optics (39 atoms, 48 k-points, 166 bands, k·p interpolation between the k-points): 31 s on 16 vCPUs (AMD EPYC).", "r²SCAN+rVV10 single point with independent-particle optics (39 atoms, 48 k-points, 1 k-point for the optics, 52 empty bands): 22 s on 16 vCPUs (AMD EPYC).", "Together these used 29 vCPU-minutes."]}}